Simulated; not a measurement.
{"formula": "KClF6", "space_group": "R-3", "property": "band gap under pressure", "method": {"name": "r²SCAN, from cells of slightly less and more volume with the shape and atoms relaxed, at 0 K", "program": "dft", "known_error": "In our tests of r²SCAN on nine mostly stiff crystals without moments, the gap's dE/d ln V was on average 1.0 eV from the measured one and its dE/dP 7 meV per GPa, though a soft crystal's error per GPa can be many times that."}, "notes": ["The remaining notes are on the crystal's structure and ground state.", "The gap of a halide in r²SCAN is typically 25 to 35% too narrow, by our tests."], "caution": "Some of these results are doubtful; see the notes after them.", "structure": {"cell": {"a": 7.396, "c": 7.11}, "sites": [["K", "3a", 0, 0, 0], ["Cl", "3b", 0, 0, 0.5], ["F", "18f", 0.0651, 0.2205, 0.6488]], "relaxed_in": "r²SCAN", "starting_structure": "a calculated one from the Alexandria database"}, "values": {"gap_slope_with_pressure_meV_per_GPa": -4.6, "gap_slope_with_log_volume_eV": 0.09, "least_direct_gap_slope_with_log_volume_eV": -0.08, "hydrostatic_bulk_modulus_GPa": 19.9}, "ground_state": {"method": "r²SCAN", "program": "dft", "energy_above_hull_meV_per_atom": 0, "band_gap_eV": 3.57, "magnetic_order": "none"}, "notes_on_the_results": {"notes": ["With 2% less and more volume (steps of 0.02 in ln V), and the shape and atoms relaxed, the pressure changes by +0.44 and −0.36 GPa, which is a bulk modulus of 19.9 GPa. Each 1% of volume changes a by 0.36% and c by 0.28%.", "The r²SCAN gap changes by −4 meV when squeezed and by −1 meV when stretched, so dE/d ln V is 0.09 eV and dE/dP is −4.6 meV per GPa. The two sides differ, so that slope is rough.", "The least direct gap changes by −1 meV when squeezed and by −4 meV when stretched, so its dE/d ln V is −0.08 eV and its dE/dP is 3.9 meV per GPa. The two sides differ, so that slope is rough.", "A slope of under 1 eV in the volume is within the method's error, so even its sign is unsure."]}, "run_times": {"this_property": ["r²SCAN relaxation in a fixed cell, 7 runs (8 atoms, 325 k-points): from 6 s (1 step) to 13 s (4 steps) on 16 vCPUs (Intel Xeon), summing to 60 s.", "r²SCAN single point with band energies, 3 runs (8 atoms, 100 k-points, bands at 36 k-points): 9 to 10 s each on 4 vCPUs (Intel Xeon), summing to 28 s.", "Together these used 18 vCPU-minutes."]}}